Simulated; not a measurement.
{"formula": "NH4At2", "space_group": "P4_2/nmc", "property": "relaxed structure and formation energy", "method": {"name": "r²SCAN+rVV10", "program": "our DFT code", "known_error": "On molecular and organic crystals with hydrogen in our tests, none with a Hubbard U, it put 14 formation energies 0.1 eV per atom below their measured enthalpies, and made volumes 5% too small, on average."}, "notes": ["A learned potential took the relaxation's first steps, and DFT finished it. No distortion of lower symmetry was looked for, except any that an order of spins or orbitals brings, so the crystal may be unstable against one.", "The values with spin–orbit coupling rest on a further run, with no atom moved and the spins started along c. All the others leave it out. In our tests on six compounds, our DFT code and VASP differed by 0.01 eV per atom on average in the coupling's effect on the formation energy.", "The hull is built from a list of measured and predicted phases of these elements, in the same method. Most of those were relaxed by a learned potential and then loosely by DFT, which in a few left the potential's cell as it was.", "The states at the Fermi level are averaged over about 0.1 eV.", "The formation energy leaves out zero-point energy, which matters with so much hydrogen, and in our tests those of compounds rich in N–H bonds lay 0.06 to 0.19 eV per atom below their measured enthalpies.", "Our list of phases has no other structure of this formula, so none was compared.", "Nearly all the compounds of At from which the hull is built are copies of like elements' compounds, so a missing competing phase is likelier than usual.", "Spin–orbit coupling, left out unless a result names it, is strong in At. In our r²SCAN tests it raised four astatides' formation energies by 0.2 eV per At atom, lowered KAtF₄'s by as much, and narrowed the astatides' gaps by up to 0.9 eV.", "Astatine has no stable isotope, so this crystal is radioactive.", "Without a U, r²SCAN+rVV10 can turn an insulating salt or complex with moments into a metal."], "caution": "Some of these results are doubtful; see the notes after them.", "values": {"formation_energy_eV_per_atom": -0.348, "energy_above_hull_meV_per_atom": 29, "band_gap_eV": 0.0, "states_at_fermi_level_per_eV_per_atom": 0.07, "unenhanced_sommerfeld_coefficient_mJ_per_K2_per_mol_of_atoms": 0.15, "density_g_per_cm3": 4.82, "volume_Å3_per_atom": 21.55, "magnetic_order": "ferromagnetic", "kind_of_order_is_decided_in_this_method": false, "net_moment_μB_per_formula_unit": 0.21, "formation_energy_with_spin_orbit_eV_per_atom": -0.312, "band_gap_with_spin_orbit_eV": 0.0, "states_at_fermi_level_with_spin_orbit_per_eV_per_atom": 0.08, "dimensions_of_bonding": 1, "is_polar": false, "nearest_neighbours_Å": {"N–H": 1.03, "H–At": 2.73}, "neighbours": {"N": "4 H at 1.03 Å", "H": "1 N at 1.03 Å", "At": "2 H at 2.73 Å (132° apart) and 2 At at 3.39 Å (At–At–At 180°)"}, "lowest_mixture_of_other_formulas": [{"formula": "NH4At3", "space_group": "Pnma", "share_of_atoms": 0.571, "formation_energy_eV_per_atom": -0.332, "structure_is_by_analogy": true}, {"formula": "NH4At", "space_group": "P4/nmm", "share_of_atoms": 0.429, "formation_energy_eV_per_atom": -0.435, "structure_is_by_analogy": true}], "energy_above_that_mixture_meV_per_atom": 29}, "structure": {"origin_choice": 2, "cell": {"a": 6.674, "c": 6.774}, "sites": [["N", "2a", 0.75, 0.25, 0.75], ["H", "8g", 0.25, 0.6235, 0.1629], ["At", "4d", 0.25, 0.25, 0.0002]], "relaxed_in": "r²SCAN+rVV10", "before_relaxation": {"source": "a guess, made by putting other elements into another crystal's structure, with its cell estimated from like compounds, by learned potentials and a fit to DFT's volumes", "space_group": "P4_2/nmc", "origin_choice": 2, "cell": {"a": 6.804, "c": 6.839}, "sites": [["N", "2a", 0.75, 0.25, 0.75], ["H", "8g", 0.25, 0.6261, 0.1641], ["At", "4d", 0.25, 0.25, 0.0115]]}}, "notes_on_the_results": {"notes": ["The strongest bonds, judged by their lengths, form chains and separate NH₄ groups, and the shortest contact between those is H–At at 2.73 Å. Between atoms other than H it is N–At at 3.74 Å.", "The formation energy is relative to N₂ molecules, H₂ molecules and solid At₂ (a calculated form, as the solid has never been made).", "The relaxed crystal is itself among the listed phases, one built by analogy with a form of NH₄I₂.", "The magnetic order is undecided, since no order with opposed spins was tried. DFT often gives a metal weak moments that the real one lacks, so this one's may not be real."]}, "run_times": {"relaxation_and_ground_state": ["The learned potential PET-MAD, first guess at the structure, which DFT may not use (14 atoms): 10 s on 4 vCPUs (AMD EPYC).", "Our DFT code, r²SCAN+rVV10 single point, 5 runs (14 atoms): from 15 s (108 k-points, light settings) to 57 s (108 k-points, spin-polarised, light settings) on 4 vCPUs (Intel Xeon), summing to 3.4 min.", "Our DFT code, r²SCAN+rVV10 relaxation, 3 runs (14 atoms, spin-polarised): from 72 s (288 k-points, 2 steps) to 4.3 min (128 k-points, 23 steps) on 16 vCPUs (Intel Xeon), summing to 9.2 min.", "Our DFT code, r²SCAN+rVV10 single point with band energies (14 atoms, 288 k-points, bands at 98 k-points, spin-polarised): 51 s on 16 vCPUs (Intel Xeon).", "Our DFT code, r²SCAN+rVV10 single point with density of states, 2 runs (14 atoms, 54 k-points, 432-point k-mesh for the density of states, spin-polarised): 23 to 25 s each on 16 vCPUs (Intel Xeon).", "Our DFT code, r²SCAN+rVV10+SOC single point with density of states (14 atoms, 54 k-points, 432-point k-mesh for the density of states): 2.6 min on 16 vCPUs (Intel Xeon).", "Together these used 3.8 vCPU-hours."]}}